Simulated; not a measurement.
{"material": "amorphous SiO₂/largely crystalline HfO₂ with an oxide layer of 75% B and 25% P", "family": "dipole layers between amorphous silica and largely crystalline hafnia", "design": {"dopant": "P", "codopant": "B", "share": 75}, "added_cations_1e14_per_cm2": {"B": 5.44, "P": 1.81}, "method": "Learned potentials made this structure. NEP89 quenched the two films, and PET-MAD relaxed them, and then, with every mass set to 25 u, melted the middle of the stack at 5000 K, held it at 3200 K for 4.5 ps, cooled it to 1400 K in 9 ps and then to 100 K, and relaxed it. r²SCAN at 500 eV (PAW, Γ point, dipole correction) then relaxed it for up to 12 steps, towards 0.12 eV/Å. Atoms tagged 0 stayed where the potentials put them, and those tagged 2 moved as one body. The undoped stacks' and crystalline oxides' values were calculated beforehand in the DFT code, with the same PAW files. A threshold shift is the vacuum step of a blank, which is the same stack with a layer of HfO₂, less this stack's. In trials with P alone, no chain of bonds joined the silica to the hafnia in 3 of 16 cells. The shift of such a cell is that of two separate faces with the oxide between them, and not of a bonded gate stack.", "check_against_measurements": "This method missed its check: for six elements, differences between mean shifts were 0.32 V off, where 0.25 was allowed and predicting no change gives 0.44. That supports a large change's direction, and not its size. The other quantities are unchecked. No measured shift was compared for B. No measured shift was compared for P.", "limits": "There is no silicon channel, gate metal or fixed charge, and the layer was put at the interface by hand. The potentials have no explicit long-range electrostatics. PET-MAD's energies favour large dipoles more than r²SCAN's do, so it probably exaggerates differences between layers. The slab's free faces can set its gap. The melt's height is fixed by an assumed volume for each oxide, which the added thickness mostly repeats.", "note": "This is one small glass. Its step scatters from glass to glass by 0.6 to 1.2 V, depending on the layer, so only the mean of many is a prediction. A state's shares are as the DFT code divides it among the atoms, and another division would give other shares.", "zero_of_the_shifts": "The blank only adds HfO₂ to HfO₂, which should shift nothing, yet its vacuum step lies 0.26 ± 0.05 V from that of the stack with no layer, for an unknown cause. So the zero of these shifts is unsure by about that much, and those from the blank were mostly more negative than the measured ones.", "threshold_shift_of_all_cells_V": {"mean": -0.31, "standard_error": 0.099, "cells": 124, "mean_from_the_stack_with_no_layer": -0.061}, "r2SCAN": {"vacuum_step_hafnia_less_silica_eV": -1.905, "slab_gap_eV": 3.789, "highest_filled_state_shares": {"Si": 0.03, "O": 0.96, "Hf": 0.0, "B": 0.0, "P": 0.0}, "lowest_empty_state_shares": {"Si": 0.0, "O": 0.39, "Hf": 0.6, "B": 0.0, "P": 0.0}, "threshold_shift_V": 0.379, "largest_force_left_eV_per_angstrom": 0.052, "dopants": {"B": {"effective_coordination_number": 2.81, "oxygen_bond_angstrom": 1.349, "share_of_its_oxygens_on_Si": 0.31, "share_of_its_oxygens_on_Hf": 0.62}, "P": {"effective_coordination_number": 3.98, "oxygen_bond_angstrom": 1.537, "share_of_its_oxygens_on_Si": 0.0, "share_of_its_oxygens_on_Hf": 1.0}}, "Si_O_Si_bridges": 45, "oxygens_on_one_Si": 6, "O_O_bonds": 0}, "structure_from_the_learned_potentials": {"cell_angstrom": [10.5, 10.5, 29.0], "elements": "Si Si O O Si O Si O Si Si O O O O O O Si O O Si O O Si O O O O O Si O O O O Si O O Si Si O O Si O Si Si O O Si Si O O O O O O Si O O O O O O O Si O O Si O Si Si O O Si O O O Hf Hf O Hf Hf O Hf Hf O O O O O O Hf O O O O O O O O O Hf Hf O O O Hf Hf O O O Hf O O O O Hf O Hf O O Hf Hf O Hf Hf Hf Hf O O O O O Hf O Hf O O O O O Hf O O O Hf O B P O B O O P O O B B O O O O O O O B B O", "tags": "1010111100011110001000011011000000011001111000111010100111000110000100011122122211121221221112212221211211121222212111221211212111222211212111221111111111111111111111", "positions_angstrom": [[9.752, 3.142, 11.721], [3.743, 7.962, 6.085], [9.718, 7.813, 12.766], [6.683, 7.696, 7.98], [9.861, 4.958, 10.333], [1.28, 7.875, 9.393], [6.323, 9.516, 11.883], [2.731, 5.649, 9.142], [7.82, 4.75, 7.138], [2.595, 2.684, 7.415], [5.491, 1.182, 6.252], [1.16, 2.173, 13.655], [4.753, 5.543, 12.425], [3.142, 1.288, 12.808], [6.119, 9.777, 10.272], [7.615, 5.301, 8.657], [2.109, 6.927, 8.395], [10.08, 1.79, 8.251], [7.418, 4.559, 14.527], [6.416, 6.373, 8.865], [4.412, 10.348, 8.214], [3.906, 3.559, 7.734], [4.159, 0.345, 6.677], [7.88, 9.605, 12.258], [6.189, 6.607, 10.417], [9.396, 4.462, 6.975], [5.219, 2.844, 12.386], [4.381, 1.14, 10.528], [6.806, 7.455, 6.369], [1.114, 6.364, 7.263], [6.284, 1.548, 8.748], [2.072, 2.208, 8.851], [2.573, 7.153, 5.233], [4.028, 4.717, 8.855], [5.128, 5.672, 8.202], [0.277, 4.179, 9.223], [10.157, 7.954, 9.472], [6.64, 1.864, 7.183], [7.368, 5.939, 6.113], [2.788, 3.646, 12.591], [10.284, 1.274, 13.703], [0.092, 4.582, 11.788], [9.451, 9.255, 12.114], [9.496, 8.738, 6.441], [3.752, 9.564, 5.785], [1.523, 3.654, 6.741], [4.602, 1.36, 12.116], [0.539, 2.56, 9.297], [4.327, 4.098, 10.313], [0.493, 5.216, 5.046], [3.128, 4.258, 16.541], [6.892, 3.44, 6.906], [9.225, 2.331, 12.991], [9.544, 8.254, 8.002], [1.056, 6.641, 5.671], [9.635, 6.506, 10.018], [9.768, 9.108, 10.521], [0.18, 2.109, 10.815], [3.296, 7.754, 7.65], [2.926, 1.389, 6.524], [8.011, 1.134, 6.785], [10.341, 10.418, 12.799], [4.243, 4.076, 11.937], [10.473, 7.84, 5.488], [5.292, 7.533, 5.753], [9.605, 1.288, 6.757], [10.063, 10.273, 6.376], [5.319, 0.426, 9.429], [0.107, 3.94, 6.037], [7.954, 8.522, 5.898], [10.096, 2.412, 5.649], [5.965, 6.558, 12.016], [5.105, 2.447, 18.08], [6.565, 0.789, 15.637], [1.901, 4.136, 22.138], [8.62, 0.634, 23.519], [8.437, 4.243, 20.102], [4.619, 7.64, 21.944], [3.374, 0.637, 23.529], [6.034, 2.386, 22.419], [2.367, 9.422, 15.217], [1.38, 0.164, 18.774], [3.253, 2.365, 17.392], [9.871, 4.139, 21.933], [10.243, 4.037, 19.173], [9.87, 0.637, 21.937], [4.67, 2.39, 23.895], [5.79, 9.392, 20.251], [4.619, 0.64, 21.941], [0.787, 5.887, 22.419], [8.404, 2.339, 20.383], [9.303, 5.802, 13.972], [8.524, 6.338, 20.019], [9.868, 7.638, 21.934], [1.9, 7.638, 22.139], [7.228, 0.558, 18.607], [9.918, 2.389, 23.893], [7.478, 9.388, 23.943], [7.477, 5.882, 23.948], [8.428, 0.807, 16.623], [6.034, 9.387, 22.421], [3.183, 3.7, 19.294], [9.548, 7.9, 17.904], [2.227, 2.387, 23.954], [10.063, 7.641, 19.812], [8.858, 0.502, 19.914], [6.977, 7.836, 17.93], [2.228, 9.387, 23.954], [0.682, 9.398, 20.174], [3.372, 7.637, 23.531], [7.149, 0.636, 22.128], [4.62, 4.144, 21.944], [1.899, 0.637, 22.141], [3.344, 0.706, 18.927], [0.787, 2.386, 22.423], [5.795, 2.465, 20.412], [7.465, 4.527, 16.5], [5.891, 5.915, 20.341], [9.919, 9.383, 23.894], [8.623, 7.633, 23.52], [1.738, 5.054, 18.69], [7.476, 2.384, 23.942], [5.371, 0.792, 19.463], [6.839, 7.693, 19.884], [0.786, 9.386, 22.422], [1.846, 7.543, 15.888], [7.15, 4.137, 22.129], [8.252, 9.07, 16.167], [7.072, 4.361, 18.633], [1.265, 2.984, 17.925], [7.146, 7.634, 22.135], [3.372, 4.136, 23.53], [9.918, 5.884, 23.89], [8.622, 4.134, 23.518], [0.946, 6.137, 20.194], [1.953, 0.834, 16.748], [4.669, 5.887, 23.905], [0.594, 1.862, 19.939], [2.226, 5.887, 23.95], [5.104, 4.154, 19.542], [1.26, 6.315, 17.341], [8.456, 8.997, 20.17], [4.671, 9.389, 23.9], [6.032, 5.884, 22.427], [9.865, 0.459, 18.155], [10.06, 6.897, 13.708], [4.084, 5.467, 16.725], [8.645, 3.853, 10.701], [5.412, 1.272, 15.592], [8.27, 6.429, 16.42], [5.504, 5.041, 16.432], [8.266, 7.839, 17.038], [9.754, 0.9, 15.165], [5.562, 0.203, 12.692], [0.455, 2.863, 19.011], [2.354, 2.383, 13.014], [3.646, 6.619, 15.816], [1.656, 9.131, 17.401], [7.34, 6.106, 12.701], [3.949, 5.837, 18.23], [8.288, 2.766, 16.719], [5.667, 8.111, 12.377], [4.236, 1.726, 15.618], [7.994, 5.473, 13.722], [2.038, 10.034, 16.342], [0.681, 7.08, 14.462]]}, "structure_after_r2SCAN": {"cell_angstrom": [10.5, 10.5, 29.0], "elements": "Si Si O O Si O Si O Si Si O O O O O O Si O O Si O O Si O O O O O Si O O O O Si O O Si Si O O Si O Si Si O O Si Si O O O O O O Si O O O O O O O Si O O Si O Si Si O O Si O O O Hf Hf O Hf Hf O Hf Hf O O O O O O Hf O O O O O O O O O Hf Hf O O O Hf Hf O O O Hf O O O O Hf O Hf O O Hf Hf O Hf Hf Hf Hf O O O O O Hf O Hf O O O O O Hf O O O Hf O B P O B O O P O O B B O O O O O O O B B O", "tags": "1010111100011110001000011011000000011001111000111010100111000110000100011122122211121221221112212221211211121222212111221211212111222211212111221111111111111111111111", "positions_angstrom": [[9.749, 3.196, 11.708], [3.743, 7.962, 6.085], [9.877, 7.947, 12.789], [6.683, 7.696, 7.98], [9.861, 5.0, 10.323], [1.292, 7.883, 9.393], [6.378, 9.539, 11.883], [2.729, 5.644, 9.142], [7.82, 4.75, 7.138], [2.595, 2.684, 7.415], [5.491, 1.182, 6.252], [1.214, 2.304, 13.589], [4.927, 5.538, 12.454], [3.216, 1.357, 12.856], [6.138, 9.785, 10.276], [7.615, 5.301, 8.657], [2.109, 6.927, 8.395], [10.08, 1.79, 8.251], [7.496, 4.864, 14.64], [6.416, 6.373, 8.865], [4.412, 10.348, 8.214], [3.906, 3.559, 7.734], [4.159, 0.345, 6.677], [7.939, 9.649, 12.241], [6.246, 6.634, 10.418], [9.396, 4.462, 6.975], [5.314, 2.847, 12.36], [4.393, 1.138, 10.541], [6.806, 7.455, 6.369], [1.114, 6.364, 7.263], [6.284, 1.548, 8.748], [2.072, 2.208, 8.851], [2.573, 7.153, 5.233], [4.028, 4.717, 8.855], [5.128, 5.672, 8.202], [0.27, 4.199, 9.215], [10.172, 7.993, 9.475], [6.64, 1.864, 7.183], [7.368, 5.939, 6.113], [2.899, 3.717, 12.585], [10.344, 1.422, 13.716], [0.092, 4.629, 11.778], [9.522, 9.357, 12.114], [9.496, 8.738, 6.441], [3.752, 9.564, 5.785], [1.523, 3.654, 6.741], [4.655, 1.375, 12.12], [0.536, 2.578, 9.29], [4.383, 4.129, 10.312], [0.493, 5.216, 5.046], [3.298, 4.785, 16.674], [6.892, 3.44, 6.906], [9.24, 2.428, 13.01], [9.544, 8.254, 8.002], [1.056, 6.641, 5.671], [9.634, 6.552, 10.023], [9.836, 9.173, 10.524], [0.159, 2.141, 10.81], [3.296, 7.754, 7.65], [2.926, 1.389, 6.524], [8.011, 1.134, 6.785], [10.348, 10.537, 12.857], [4.362, 4.105, 11.932], [10.473, 7.84, 5.488], [5.292, 7.533, 5.753], [9.605, 1.288, 6.757], [10.063, 10.273, 6.376], [5.323, 0.426, 9.431], [0.107, 3.94, 6.037], [7.954, 8.522, 5.898], [10.096, 2.412, 5.649], [6.103, 6.582, 12.02], [5.314, 3.016, 18.154], [6.756, 1.278, 15.716], [2.081, 4.746, 22.256], [8.8, 1.245, 23.638], [8.651, 4.826, 20.218], [4.799, 8.25, 22.063], [3.554, 1.247, 23.648], [6.215, 2.996, 22.537], [2.436, 9.875, 15.277], [1.583, 0.705, 18.839], [3.465, 2.878, 17.469], [10.051, 4.749, 22.052], [10.457, 4.574, 19.279], [10.05, 1.248, 22.056], [4.85, 3.0, 24.014], [6.002, 9.995, 20.373], [4.8, 1.25, 22.06], [0.967, 6.497, 22.538], [8.57, 2.925, 20.518], [9.438, 6.01, 14.081], [8.72, 6.922, 20.19], [10.048, 8.248, 22.053], [2.08, 8.249, 22.258], [7.437, 1.137, 18.722], [10.098, 2.999, 24.012], [7.658, 9.998, 24.062], [7.657, 6.493, 24.067], [8.613, 1.286, 16.723], [6.214, 9.997, 22.54], [3.387, 4.255, 19.425], [9.7, 8.346, 18.012], [2.407, 2.997, 24.073], [10.27, 8.218, 19.916], [9.088, 1.104, 20.019], [7.148, 8.299, 18.049], [2.408, 9.998, 24.072], [0.884, 9.98, 20.279], [3.552, 8.247, 23.65], [7.329, 1.247, 22.246], [4.8, 4.754, 22.062], [2.08, 1.247, 22.26], [3.55, 1.277, 19.011], [0.967, 2.996, 22.541], [5.96, 3.063, 20.522], [7.631, 4.993, 16.596], [6.08, 6.507, 20.454], [10.099, 9.993, 24.012], [8.803, 8.243, 23.639], [1.923, 5.574, 18.834], [7.656, 2.994, 24.061], [5.578, 1.387, 19.57], [7.046, 8.287, 20.007], [0.966, 9.996, 22.541], [1.954, 8.002, 15.968], [7.33, 4.747, 22.247], [8.4, 9.532, 16.285], [7.283, 4.915, 18.745], [1.478, 3.445, 18.059], [7.326, 8.245, 22.254], [3.552, 4.747, 23.649], [10.098, 6.494, 24.009], [8.803, 4.744, 23.637], [1.138, 6.707, 20.32], [2.195, 1.317, 16.805], [4.849, 6.498, 24.024], [0.723, 2.38, 20.056], [2.406, 6.498, 24.069], [5.303, 4.757, 19.632], [1.447, 6.844, 17.502], [8.668, 9.59, 20.254], [4.851, 9.999, 24.018], [6.212, 6.494, 22.545], [10.07, 1.002, 18.233], [10.189, 7.113, 13.808], [4.253, 5.998, 16.833], [8.641, 3.906, 10.698], [5.616, 1.792, 15.653], [8.427, 6.895, 16.495], [5.672, 5.573, 16.537], [8.419, 8.295, 17.139], [9.903, 1.193, 15.239], [5.606, 0.214, 12.698], [0.642, 3.38, 19.122], [2.436, 2.47, 13.003], [3.783, 7.132, 15.918], [1.814, 9.631, 17.5], [7.53, 6.186, 12.651], [4.146, 6.384, 18.335], [8.515, 3.249, 16.828], [5.77, 8.123, 12.405], [4.451, 2.273, 15.679], [8.136, 5.676, 13.768], [2.188, 10.509, 16.415], [0.764, 7.382, 14.614]]}, "run_times": ["melt and quench of 2 cells with the learned potential PET-MAD, 64 runs (166 atoms): 1,981 to 5,864 s each on 4 vCPUs (AMD EPYC, Intel Xeon).", "r²SCAN relaxation, 127 runs (166 atoms): 99 to 917 s each on 16 vCPUs (AMD EPYC, Intel Xeon).", "HSE06 single point, 4 runs (166 atoms): 399 to 1,049 s each on 16 vCPUs (AMD EPYC, Intel Xeon)."]}